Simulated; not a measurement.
{"formula": "HfTiMo14", "space_group": "Cmmm", "property": "optical response and colour of a metal", "method": {"name": "r²SCAN", "program": "dft", "known_error": "In our tests on 21 metals, its reflectance near 633 nm missed the measured one by 4 percentage points in the median, but by 19 to 28 in copper, TiN and AuAl₂, and in an earlier test by 38 in VN."}, "notes": ["The spectrum is that of independent particles, without local fields or spin–orbit coupling. The free electrons' damping isn't calculated, but taken as 0.1 eV. The transitions between bands are smeared by 0.1 eV, and their lifetimes, which would smooth peaks and dips, are left out.", "A reflectance is a flat surface's at normal incidence, and the colour is that of its mirror reflection in daylight. They and ε are means over polarisations. The film is free-standing and has that mean ε, and the sunlight is AM1.5G. The sphere is far smaller than the wavelength, and a value for a range is a mean over photon energy.", "The lowest plasmon is taken as the first energy at which ε₁ rises through zero with an ε₂ under 2, or under 5 if that zero is sharp. The strongest peak of energy loss can lie far higher. Over 8 eV ε₁ often grazes zero, so the plasmon can be many eV wide, and another zero could have counted. Its energy hasn't been tested against measurement."], "values": {"unscreened_plasma_energy_of_free_electrons_eV": 6.45, "least_unscreened_plasma_energy_over_polarisations_eV": 6.16, "polarisation_of_plasmon_and_onset": "none, as they are those of the mean ε", "lowest_plasmon_eV": 11.12, "interband_onset_eV": null, "reflectance_percent": {"450 nm": 58, "550 nm": 60, "633 nm": 62, "650 nm": 62}, "permittivity_at_633_nm": {"ε1": -2.9, "ε2": 30}, "interband_ε2": {"0.5 eV": 65, "0.75 eV": 43, "1 eV": 42, "1.25 eV": 40, "1.5 eV": 34, "2 eV": 29, "3 eV": 23, "5 eV": 17}, "plasmonic_quality_−ε1/ε2_at_633_nm": 0.1, "colour_CIELAB": {"L*": 82, "a*": 1, "b*": 2, "C*": 2}, "sunlight_absorbed_by_an_opaque_piece_percent": 33, "daylight_through_a_10_nm_film_percent": 15, "width_of_hyperbolic_range_eV": 0.0, "absorption_of_a_small_sphere_in_water_um2_per_um3": {"400 to 700 nm": 9.8, "700 to 1350 nm": 3.6}, "mean_interband_ε2_from_800_to_2500_nm": 43}, "structure": {"cell": {"a": 6.329, "b": 8.971, "c": 8.96}, "sites": [["Hf", "2a", 0, 0, 0], ["Ti", "2b", 0.5, 0, 0], ["Mo", "2c", 0.5, 0, 0.5], ["Mo", "2d", 0, 0, 0.5], ["Mo", "4e", 0.25, 0.25, 0], ["Mo", "4f", 0.25, 0.25, 0.5], ["Mo", "8n", 0, 0.2511, 0.2504], ["Mo", "8o", 0.2522, 0, 0.2579]], "relaxed_in": "r²SCAN", "starting_structure": "a calculated one from the Alexandria database"}, "ground_state": {"method": "r²SCAN", "program": "dft", "energy_above_hull_meV_per_atom": 31, "magnetic_order": "none"}, "notes_on_the_results": {"notes": ["The free electrons' plasma energy is 6.45 eV (6.6 along a, 6.5 along b and 6.2 along c). The mean ε₁ first rises through zero at 3.32 eV, but with an ε₂ of 22 that is too damped to count as a plasmon. The lowest zero that is sharp, or has little loss, is the plasmon at 11.12 eV.", "Up to 8 eV, the mean ε₂ of the transitions between bands has a local peak of 4.6 at 7.6 eV. It is already over 1 at 0.3 eV, the lowest energy that is looked at, so no onset is given. A clear window, in which it stays under 1 just above the plasmon, is looked for only where the plasmon lies under 5 eV.", "The absorption of a small sphere of it in water has no strong, clear peak between 0.5 and 5 eV, but rises to 26 μm² per μm³ by 5 eV. The sphere's plasmon needs ε₁ near −3.5 and a small ε₂.", "From 2.31 eV to 2.70 eV, ε₁ is negative for one polarisation and positive for another, and that is the widest of several such stretches. But to count as hyperbolic it has to be larger in size than ε₂ in both, and no such range is 0.05 eV wide. Within that stretch it comes nearest at 2.44 eV, where ε is −3.6 + 28i along a, 1.3 + 25i along b and −1.3 + 28i along c."]}, "run_times": {"this_property": ["r²SCAN single point with independent-particle optics (16 atoms, 256 k-points, 278 bands, k·p interpolation between the k-points): 93 s on 16 vCPUs (AMD EPYC)."]}}